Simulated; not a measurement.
{"material": "amorphous SiO₂/largely crystalline HfO₂ with an oxide layer of 75% Ho and 25% Ti", "family": "dipole layers between amorphous silica and largely crystalline hafnia", "design": {"dopant": "Ti", "codopant": "Ho", "share": 75}, "added_cations_1e14_per_cm2": {"Ho": 5.44, "Ti": 1.81}, "method": "Learned potentials made this structure. NEP89 quenched the two films, and PET-MAD relaxed them, and then, with every mass set to 25 u, melted the middle of the stack at 5000 K, held it at 3200 K for 4.5 ps, cooled it to 1400 K in 9 ps and then to 100 K, and relaxed it. r²SCAN in our DFT code at 500 eV (PAW, Γ point, dipole correction) then relaxed it for up to 12 steps, towards 0.12 eV/Å. Atoms tagged 0 stayed where the potentials put them, and those tagged 2 moved as one body. The undoped stacks' and crystalline oxides' values were calculated beforehand in our DFT code, with the same PAW files. A threshold shift is the vacuum step of a blank, which is the same stack with a layer of HfO₂, less this stack's. The learned potential is poor for open 4f shells, so it melted Y in place of Ho, and only the DFT relaxation tells the two apart. There Ho is trivalent, with its 4f electrons held in the core, so their levels are left out of the gap.", "check_against_measurements": "This method missed its check: for six elements, differences between mean shifts were 0.32 V off, where 0.25 was allowed and predicting no change gives 0.44. That supports a large change's direction, and not its size. The other quantities are unchecked. No measured shift was compared for Ho. Measured with Ti alone, in other stacks: about +0.25 V for 1 nm of its oxide (Maeng et al., Applied Physics Letters 96, 082905, 2010).", "limits": "There is no silicon channel, gate metal or fixed charge, and the layer was put at the interface by hand. The potentials have no explicit long-range electrostatics. PET-MAD's energies favour large dipoles more than r²SCAN's do, so it probably exaggerates differences between layers. The slab's free faces can set its gap. The melt's height is fixed by an assumed volume for each oxide, which the added thickness mostly repeats.", "note": "This is one small glass. Its step scatters from glass to glass by 0.6 to 1.2 V, depending on the layer, so only the mean of many is a prediction. A state's shares are as our DFT code divides it among the atoms, and another division would give other shares.", "caution": "Some of these results are doubtful; see the notes after them.", "zero_of_the_shifts": "The blank only adds HfO₂ to HfO₂, which should shift nothing, yet its vacuum step lies 0.26 ± 0.05 V from that of the stack with no layer, for an unknown cause. So the zero of these shifts is unsure by about that much, and those from the blank were mostly more negative than the measured ones. This layer's mean shift is negative from the blank and positive from the stack with no layer, so the calculation doesn't show which way it moves a threshold.", "threshold_shift_of_all_cells_V": {"mean": -0.199, "standard_error": 0.074, "cells": 127, "mean_from_the_stack_with_no_layer": 0.061}, "r2SCAN": {"vacuum_step_hafnia_less_silica_eV": -0.299, "slab_gap_eV": 3.403, "highest_filled_state_shares": {"Si": 0.0, "O": 0.95, "Hf": 0.05, "Ho": 0.0, "Ti": 0.0}, "lowest_empty_state_shares": {"Si": 0.02, "O": 0.22, "Hf": 0.01, "Ho": 0.01, "Ti": 0.75}, "threshold_shift_V": -1.097, "largest_force_left_eV_per_angstrom": 0.191, "dopants": {"Ho": {"effective_coordination_number": 5.3, "oxygen_bond_angstrom": 2.251, "share_of_its_oxygens_on_Si": 0.48, "share_of_its_oxygens_on_Hf": 0.56}, "Ti": {"effective_coordination_number": 4.63, "oxygen_bond_angstrom": 1.91, "share_of_its_oxygens_on_Si": 0.4, "share_of_its_oxygens_on_Hf": 0.5}}, "Si_O_Si_bridges": 39, "oxygens_on_one_Si": 18, "O_O_bonds": 0}, "structure_from_the_learned_potentials": {"cell_angstrom": [10.5, 10.5, 29.0], "elements": "Si O O Si O O O O O O O O O O Si O O O O Si O Si O Si O O O Si O O Si O Si Si O O O O O Si O O Si Si Si Si Si O O O O O O Si Si O O O Si Si Si Si O O O O O O Si Si O O O O Hf O O Hf Hf O O Hf O O O O O Hf Hf O O Hf Hf O O Hf O O O O O Hf O O O Hf Hf Hf O O Hf O O O Hf O O O O O O O O Hf O Hf Hf Hf Hf O O O O O O O O Hf Hf Hf Hf O O O O Ho O O Ho Ho Ho O O Ho O O O O Ho O O Ti O O Ti", "tags": "100111110011010010000000101011011001100100010100000110010011110011111001221221222221111112221121211121212221121212221122112211212111221212221111111111111111111111111", "positions_angstrom": [[5.846, 4.409, 9.504], [6.033, 1.217, 6.293], [3.886, 8.082, 8.609], [9.935, 3.209, 18.654], [8.205, 2.116, 11.313], [1.161, 6.387, 12.051], [9.923, 0.636, 9.895], [4.67, 4.173, 10.533], [4.447, 2.524, 8.019], [1.002, 2.716, 5.256], [2.851, 3.663, 12.319], [7.213, 4.678, 10.607], [8.086, 0.843, 7.978], [1.515, 7.561, 9.752], [3.244, 1.565, 8.549], [6.092, 9.52, 7.825], [2.322, 4.962, 10.107], [9.304, 9.105, 8.027], [6.905, 5.936, 6.021], [1.547, 9.244, 5.86], [5.449, 5.414, 8.272], [9.769, 4.477, 8.488], [0.288, 3.91, 7.388], [2.596, 6.413, 5.983], [6.658, 9.376, 12.408], [10.462, 9.365, 5.58], [7.955, 9.495, 10.126], [6.982, 0.121, 6.995], [0.169, 6.781, 15.221], [6.193, 3.921, 15.302], [2.14, 1.703, 5.871], [6.581, 2.982, 9.135], [5.673, 5.449, 14.97], [4.805, 9.402, 8.796], [7.857, 9.764, 5.927], [9.152, 3.228, 9.244], [5.167, 5.426, 13.398], [8.753, 5.523, 7.798], [1.642, 5.239, 5.385], [3.124, 3.706, 10.737], [5.622, 3.816, 6.12], [9.032, 7.354, 5.964], [8.516, 5.862, 6.234], [8.107, 9.207, 11.725], [4.952, 2.414, 6.469], [9.6, 1.178, 11.426], [9.152, 8.893, 6.392], [4.192, 6.049, 5.963], [2.104, 0.169, 5.319], [2.278, 7.878, 5.278], [9.487, 4.816, 5.373], [2.869, 2.252, 9.991], [0.276, 1.926, 12.153], [5.515, 5.344, 6.636], [2.284, 7.912, 8.36], [5.074, 9.608, 10.364], [2.138, 6.531, 7.538], [2.01, 1.713, 7.507], [8.847, 10.294, 9.017], [9.392, 10.492, 15.232], [1.187, 6.083, 10.433], [7.844, 3.155, 10.145], [3.814, 0.082, 8.387], [1.738, 9.137, 7.463], [10.383, 5.423, 9.707], [9.173, 10.32, 12.253], [4.321, 5.953, 15.728], [4.234, 8.514, 12.748], [5.375, 8.67, 11.65], [0.465, 4.179, 5.798], [3.65, 2.209, 5.521], [9.985, 10.3, 16.747], [7.226, 10.046, 23.678], [1.978, 3.035, 23.695], [7.113, 8.28, 19.494], [1.978, 10.04, 23.683], [4.421, 6.532, 23.744], [2.118, 8.168, 19.597], [5.85, 3.035, 22.204], [9.665, 3.039, 23.741], [7.225, 3.042, 23.671], [0.605, 10.04, 22.211], [9.667, 6.542, 23.735], [8.884, 4.313, 15.418], [0.442, 8.428, 18.331], [5.885, 7.223, 11.135], [6.314, 3.037, 19.902], [2.795, 1.075, 19.705], [7.159, 4.978, 19.647], [1.978, 6.542, 23.694], [4.421, 3.03, 23.739], [0.607, 3.041, 22.22], [2.128, 4.725, 19.483], [5.964, 5.125, 18.025], [9.99, 4.79, 21.926], [4.459, 9.721, 17.481], [2.014, 8.288, 21.732], [6.702, 10.147, 17.516], [6.057, 9.994, 20.095], [3.304, 3.05, 19.789], [7.262, 8.289, 21.726], [0.261, 4.803, 15.942], [9.989, 8.291, 21.92], [2.991, 7.955, 17.556], [2.017, 4.792, 21.738], [8.52, 8.29, 23.308], [3.27, 1.282, 23.317], [7.125, 0.941, 19.103], [8.946, 4.547, 18.714], [7.264, 4.798, 21.722], [10.284, 0.057, 18.701], [4.421, 10.032, 23.742], [8.444, 6.693, 20.008], [9.667, 10.04, 23.734], [8.517, 1.29, 23.305], [7.261, 1.291, 21.72], [0.536, 3.398, 19.867], [3.26, 4.615, 17.788], [9.989, 1.293, 21.921], [4.734, 1.283, 21.92], [3.472, 9.641, 19.396], [0.256, 10.045, 14.421], [4.739, 4.786, 21.929], [3.27, 8.282, 23.317], [5.981, 6.602, 20.13], [4.304, 6.364, 17.84], [8.517, 4.79, 23.309], [9.824, 6.687, 18.616], [5.852, 10.036, 22.209], [0.757, 6.509, 20.117], [1.024, 9.997, 20.202], [8.248, 7.674, 17.658], [2.014, 1.295, 21.732], [4.738, 8.284, 21.926], [1.677, 4.184, 14.692], [7.227, 6.541, 23.688], [8.52, 9.899, 19.484], [0.608, 6.541, 22.217], [5.856, 6.536, 22.214], [3.273, 4.783, 23.322], [7.015, 8.42, 16.164], [7.104, 2.399, 17.38], [5.639, 7.96, 17.883], [4.508, 1.095, 18.297], [5.224, 9.164, 15.472], [7.037, 6.159, 12.425], [3.24, 0.537, 13.588], [10.488, 3.138, 17.151], [0.132, 7.984, 13.4], [1.299, 8.743, 16.25], [2.909, 5.791, 13.651], [6.838, 6.621, 14.971], [2.987, 10.116, 16.107], [1.842, 2.156, 13.55], [2.298, 8.09, 14.314], [1.457, 1.154, 18.348], [8.704, 7.744, 12.167], [3.279, 6.445, 19.64], [4.896, 3.182, 18.064], [8.657, 1.44, 15.045], [9.137, 1.809, 19.019], [7.765, 2.946, 15.794], [8.362, 9.248, 14.974], [0.79, 5.557, 17.759], [3.667, 9.486, 14.327]]}, "structure_after_r2SCAN": {"cell_angstrom": [10.5, 10.5, 29.0], "elements": "Si O O Si O O O O O O O O O O Si O O O O Si O Si O Si O O O Si O O Si O Si Si O O O O O Si O O Si Si Si Si Si O O O O O O Si Si O O O Si Si Si Si O O O O O O Si Si O O O O Hf O O Hf Hf O O Hf O O O O O Hf Hf O O Hf Hf O O Hf O O O O O Hf O O O Hf Hf Hf O O Hf O O O Hf O O O O O O O O Hf O Hf Hf Hf Hf O O O O O O O O Hf Hf Hf Hf O O O O Ho O O Ho Ho Ho O O Ho O O O O Ho O O Ti O O Ti", "tags": "100111110011010010000000101011011001100100010100000110010011110011111001221221222221111112221121211121212221121212221122112211212111221212221111111111111111111111111", "positions_angstrom": [[5.854, 4.437, 9.506], [6.033, 1.217, 6.293], [3.886, 8.082, 8.609], [9.431, 2.869, 18.337], [8.069, 2.112, 11.281], [1.206, 6.18, 11.956], [9.81, 0.542, 9.983], [4.69, 4.047, 10.495], [4.447, 2.524, 8.019], [1.002, 2.716, 5.256], [2.791, 3.614, 12.226], [7.202, 4.689, 10.597], [8.086, 0.843, 7.978], [1.54, 7.534, 9.754], [3.244, 1.565, 8.549], [6.092, 9.52, 7.825], [2.378, 4.906, 9.953], [9.304, 9.105, 8.027], [6.905, 5.936, 6.021], [1.547, 9.244, 5.86], [5.449, 5.414, 8.272], [9.769, 4.477, 8.488], [0.288, 3.91, 7.388], [2.596, 6.413, 5.983], [6.52, 8.758, 12.347], [10.462, 9.365, 5.58], [7.816, 9.422, 10.068], [6.982, 0.121, 6.995], [-0.092, 6.5, 14.99], [6.089, 3.661, 15.191], [2.14, 1.703, 5.871], [6.622, 3.05, 9.039], [5.551, 5.143, 14.818], [4.805, 9.402, 8.796], [7.857, 9.764, 5.927], [9.184, 3.235, 9.284], [5.072, 5.185, 13.23], [8.753, 5.523, 7.798], [1.642, 5.239, 5.385], [3.136, 3.667, 10.666], [5.622, 3.816, 6.12], [9.032, 7.354, 5.964], [8.516, 5.862, 6.234], [7.966, 9.032, 11.647], [4.952, 2.414, 6.469], [9.378, 1.101, 11.482], [9.152, 8.893, 6.392], [4.192, 6.049, 5.963], [2.104, 0.169, 5.319], [2.278, 7.878, 5.278], [9.487, 4.816, 5.373], [2.839, 2.194, 9.989], [0.082, 1.781, 12.223], [5.515, 5.344, 6.636], [2.284, 7.912, 8.36], [5.074, 9.529, 10.367], [2.138, 6.531, 7.538], [2.01, 1.713, 7.507], [8.772, 10.249, 9.032], [9.139, 10.156, 14.923], [1.25, 6.01, 10.345], [7.827, 3.176, 10.116], [3.814, 0.082, 8.387], [1.738, 9.137, 7.463], [10.412, 5.423, 9.658], [8.762, 10.301, 12.264], [4.162, 5.648, 15.528], [3.947, 8.266, 12.52], [5.152, 8.354, 11.492], [0.465, 4.179, 5.798], [3.65, 2.209, 5.521], [9.698, 9.949, 16.445], [6.736, 9.686, 23.342], [1.488, 2.674, 23.359], [6.732, 7.991, 19.19], [1.488, 9.679, 23.347], [3.931, 6.171, 23.408], [1.7, 7.833, 19.296], [5.36, 2.675, 21.868], [9.175, 2.678, 23.405], [6.735, 2.682, 23.335], [0.115, 9.68, 21.875], [9.177, 6.182, 23.399], [8.685, 4.055, 14.745], [0.063, 8.049, 18.013], [5.575, 6.908, 10.918], [5.863, 2.686, 19.558], [2.345, 0.785, 19.374], [6.729, 4.638, 19.348], [1.487, 6.182, 23.358], [3.931, 2.669, 23.403], [0.117, 2.681, 21.884], [1.716, 4.378, 19.154], [5.642, 4.758, 17.7], [9.5, 4.429, 21.59], [4.118, 9.407, 17.26], [1.524, 7.927, 21.395], [6.335, 9.84, 17.256], [5.59, 9.636, 19.754], [2.884, 2.72, 19.454], [6.772, 7.929, 21.39], [-0.087, 4.539, 15.539], [9.498, 7.931, 21.584], [2.665, 7.595, 17.315], [1.527, 4.432, 21.402], [8.03, 7.93, 22.972], [2.78, 0.922, 22.98], [6.69, 0.667, 18.837], [8.498, 4.22, 18.462], [6.774, 4.437, 21.386], [9.838, -0.302, 18.407], [3.93, 9.672, 23.406], [7.988, 6.353, 19.686], [9.177, 9.68, 23.398], [8.027, 0.93, 22.969], [6.77, 0.93, 21.384], [0.098, 3.065, 19.466], [2.941, 4.346, 17.52], [9.499, 0.933, 21.585], [4.244, 0.923, 21.584], [3.022, 9.346, 19.099], [-0.001, 9.616, 14.16], [4.249, 4.426, 21.593], [2.779, 7.921, 22.981], [5.469, 6.246, 19.742], [4.031, 6.056, 17.769], [8.027, 4.429, 22.972], [9.409, 6.309, 18.319], [5.361, 9.675, 21.873], [0.306, 6.159, 19.786], [0.578, 9.644, 19.867], [7.923, 7.418, 17.377], [1.524, 0.934, 21.396], [4.247, 7.923, 21.59], [1.513, 3.952, 14.529], [6.737, 6.181, 23.351], [8.098, 9.583, 19.236], [0.118, 6.18, 21.881], [5.366, 6.176, 21.878], [2.782, 4.423, 22.986], [6.718, 8.185, 15.915], [6.78, 2.022, 17.087], [5.313, 7.659, 17.578], [4.129, 0.793, 18.017], [4.914, 8.906, 15.206], [6.868, 6.166, 12.383], [3.062, 0.338, 13.425], [9.612, 2.812, 16.712], [0.062, 7.638, 13.172], [1.008, 8.427, 16.018], [2.87, 5.599, 13.609], [6.656, 6.387, 14.781], [2.658, 9.821, 15.892], [1.81, 2.057, 13.347], [2.115, 7.764, 14.174], [0.966, 0.895, 18.049], [8.718, 7.609, 11.934], [2.824, 6.104, 19.428], [4.564, 2.86, 17.655], [8.468, 1.138, 14.772], [8.706, 1.465, 18.777], [7.765, 2.644, 15.633], [8.025, 9.0, 14.7], [0.324, 5.067, 17.456], [3.404, 9.242, 14.136]]}, "notes_on_the_results": {"known_limit": "Where our DFT code holds a lanthanide's 4f shell in the core, it uses pslibrary's PAW files with an added f projector. That projector was set by agreement with VASP, so a repeat in VASP isn't wholly independent. "}, "run_times": ["melt and quench of 2 cells with the learned potential PET-MAD, 64 runs (165 atoms): 2,099 to 6,058 s each on 4 vCPUs (AMD EPYC, Intel Xeon).", "r²SCAN relaxation in our DFT code, 128 runs (165 atoms): 140 to 911 s each on 16 vCPUs (AMD EPYC, Intel Xeon).", "HSE06 single point in our DFT code, 4 runs (165 atoms): 481 to 736 s each on 16 vCPUs (AMD EPYC)."]}